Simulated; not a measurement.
{"formula": "Y2V2O7", "space_group": "Fd-3m", "property": "core-level binding energy in X-ray photoemission", "of": {"line": "V 2p3/2"}, "method": {"name": "r²SCAN+U (U = 1 eV on V) without the valence electrons' spin–orbit coupling, with a core electron taken out of one atom in a supercell of 88 atoms, and the valence electrons relaxed (ΔSCF)", "program": "dft", "known_error": "We have set no line with a U against a measurement. Without one, r²SCAN's own energies in crystals with a gap were usually too high, by up to 1.3 eV for a 1s line and 3.8 for others."}, "notes": ["Counted from the valence band's top, an energy tells as much of that top as of the atom's charge, and a spectrum that is counted from the Fermi level would lie higher.", "Whether the hole leaves its atom in the same spin state wasn't checked.", "The energies are the calculation's own, with no measured line to set their scale. In the supercell, the DFT code's search for a lower state of the electrons was off. Satellites, vibrations and surfaces are left out.", "The remaining notes are on the crystal's structure and ground state.", "r²SCAN+U can choose the wrong magnetic order, or give one to a crystal that really has none.", "A U can give moments to a compound with one d electron that really has none, as it does the metal SrVO₃, and VO₂, whose ions really pair."], "caution": "Some of these results are doubtful; see the notes after them.", "structure": {"origin_choice": 2, "cell": {"a": 10.002}, "sites": [["Y", "16c", 0, 0, 0], ["V", "16d", 0.5, 0.5, 0.5], ["O", "8a", 0.125, 0.125, 0.125], ["O", "48f", 0.4201, 0.125, 0.125]], "relaxed_in": "r²SCAN+U (U = 1 eV on V)", "starting_structure": "a calculated one from the Materials Project"}, "values": {"binding_energy_from_the_valence_band_top_eV": null, "counted_from": "the valence band's top"}, "ground_state": {"method": "r²SCAN+U", "program": "dft", "energy_above_hull_meV_per_atom": 40, "magnetic_order": "ferromagnetic"}, "notes_on_the_results": {"notes": ["The hole leaves the supercell charged, and the permittivity with which that is corrected for couldn't be calculated. So the energies are too low, by up to about 1.5 eV in a supercell of the usual size, and aren't counted as this crystal's values. The range over the sites needs no such correction.", "These are the figures that aren't counted. V 515.53 eV.", "The spins were started in the crystal's ferromagnetic order. The calculated moment on V, if it is real, would split the line into a multiplet. The hole's spin is lined up with it in the cheaper way, and only that one energy is given.", "The DFT code warns that with a hole the electrons may not have ended in the intended state or in the lowest, so that energy is less sure.", "The remaining notes are on the crystal's structure and ground state.", "Learned potentials relaxed some other structures of this formula and put them higher, and DFT didn't calculate them, so one may still be lower."]}, "run_times": {"this_property": ["r²SCAN+U single point, 2 runs (22 atoms, spin-polarised): 9 s (32 k-points) and 10 s (108 k-points) on 4 vCPUs (AMD EPYC).", "PBEsol+U DFPT permittivity and Born charges with their ground state, stopped by an error (22 atoms, 5×5×5 k-mesh, spin-polarised): 13 s on 16 vCPUs (AMD EPYC).", "r²SCAN+U ΔSCF core-level binding energy from a ground state and a core-hole run (88 atoms, 2×2×2 k-mesh, spin-polarised): 2.4 min on 16 vCPUs (AMD EPYC).", "r²SCAN single point (22 atoms, 32 k-points, spin-polarised): 11 s on 4 vCPUs (AMD EPYC).", "r²SCAN ΔSCF core-level binding energy from a ground state and a core-hole run (88 atoms, 3×3×3 k-mesh, spin-polarised): 3.3 min on 16 vCPUs (AMD EPYC).", "Together these used 96 vCPU-minutes."]}}